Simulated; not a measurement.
{"formula": "Ag2ZnFeF7", "space_group": "Imma", "property": "band gap", "method": {"name": "HSE06, without phonons or spin–orbit coupling", "program": "dft", "known_error": "In our tests on 44 magnetic insulators of 3d metals, HSE06 missed the measured gap, mostly an edge of absorption, by 0.7 eV on average, and was usually too wide."}, "notes": ["HSE06's band edges were sought on its k-mesh, at points where the ground state's bands lie at or near their edges, and where its own levels pointed to a narrower gap. So a place that symmetry doesn't fix is usually taken from those bands, and is only rough.", "Excitations within a partly filled d shell can absorb light far below this gap.", "Coordinates of k are in the reciprocal axes of the conventional cell.", "The remaining notes are on the crystal's structure and ground state.", "r²SCAN+U can choose the wrong magnetic order, or give one to a crystal that really has none."], "values": {"band_gap_eV": 2.93, "gap_type": "direct", "valence_top_at": "near k = (0.62, 0, 0)", "conduction_bottom_at": "near k = (0.62, 0, 0)", "least_direct_gap_eV": 2.93, "sizes_of_the_largest_moments_within_atomic_spheres_μB": {"Fe": 4.11}}, "structure": {"cell": {"a": 7.467, "b": 10.398, "c": 7.572}, "sites": [["Ag", "4a", 0, 0, 0], ["Ag", "4c", 0.25, 0.25, 0.25], ["Zn", "4b", 0, 0, 0.5], ["Fe", "4d", 0.25, 0.25, 0.75], ["F", "4e", 0, 0.25, 0.8297], ["F", "8h", 0, 0.0965, 0.2723], ["F", "16j", 0.2012, 0.1205, 0.5759]], "relaxed_in": "r²SCAN+U (U = 2.5 eV on Fe)", "starting_structure": "a guess, made by putting other elements into another crystal's structure, and relaxing or resizing it with learned potentials"}, "ground_state": {"method": "r²SCAN+U", "program": "dft", "energy_above_hull_meV_per_atom": 9, "band_gap_eV": 1.54, "magnetic_order": "antiferromagnetic"}, "notes_on_the_results": {"notes": ["The conduction bands are as low at the zone-boundary point k = (0.5, 0, 0.5), to within 0.01 eV."]}, "run_times": {"this_property": ["HSE06 single point with band energies (22 atoms, 3×3×3 k-mesh, bands at 6 k-points, spin-polarised): 57 s on 16 vCPUs (AMD EPYC)."]}}